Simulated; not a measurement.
{"formula": "Zn2FeTaO6", "space_group": "P2_1/m", "property": "Bader charges", "method": {"name": "r²SCAN+U (U = 2.5 eV on Fe), with Bader's analysis of the density", "program": "our DFT code", "known_error": "In our tests on over 100 crystals, our DFT code's and VASP's mean charges of an element differed by 0.01 e in the median, and by about 0.3 e at most, in perchlorates, where our DFT code's match a calculation with all the electrons."}, "notes": ["A Bader charge is not an oxidation state: in a salt it's usually smaller, and in an alloy it also counts how the atoms share the space.", "Our own script averages the atoms' charges, and gives any maximum of the density on a bond between two like atoms of a non-metal or metalloid to those atoms.", "The values leave out spin–orbit coupling.", "The remaining notes are on the crystal's structure and ground state.", "In our tests on oxides, the gap in r²SCAN with a U missed measured ones by 0.5 eV on average, and was about as often too wide as too narrow.", "r²SCAN+U can choose the wrong magnetic order, or give one to a crystal that really has none."], "structure": {"cell": {"a": 5.191, "b": 7.609, "c": 5.28, "beta": 90.75}, "sites": [["Zn", "2e", 0.0044, 0.25, 0.4523], ["Zn", "2e", 0.516, 0.25, 0.9819], ["Fe", "2a", 0, 0, 0], ["Ta", "2d", 0.5, 0, 0.5], ["O", "2e", 0.6239, 0.25, 0.5659], ["O", "2e", 0.8852, 0.25, 0.0786], ["O", "4f", 0.1793, 0.0656, 0.6719], ["O", "4f", 0.3337, 0.0646, 0.1788]], "relaxed_in": "r²SCAN+U (U = 2.5 eV on Fe)", "starting_structure": "a calculated one from the Alexandria database"}, "values": {"mean_charges_e": {"Zn": 1.36, "Fe": 1.97, "Ta": 3.01, "O": -1.28}, "mean_basin_volumes_Å3": {"Zn": 9.3, "Fe": 7.6, "Ta": 8.8, "O": 11.6}}, "ground_state": {"method": "r²SCAN+U", "program": "our DFT code", "energy_above_hull_meV_per_atom": 85, "magnetic_order": "antiferromagnetic"}, "run_times": {"this_property": ["Our DFT code, r²SCAN+U single point with Bader charges (40 atoms, 96 k-points, spin-polarised): 54 s on 16 vCPUs (AMD EPYC)."]}}